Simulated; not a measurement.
{"formula": "V9Sb7O32", "space_group": "P-1", "property": "electric field gradients and quadrupole couplings", "method": {"name": "r²SCAN+U (U = 1 eV on V)", "program": "dft", "known_error": "In our tests on 74 crystals, none a known magnet or with a U, 83 quadrupole couplings lay typically 10% from the measured ones, but small ones can be far off, and in four salts with nearly degenerate d orbitals Fe's Mössbauer splittings were mostly 1.6 to 3 times too large."}, "notes": ["The gradients are for atoms at rest. Vzz is the tensor's principal value of largest size. A coupling is the size of eQVzz/h, for the isotope's tabulated quadrupole moment Q (Stone, IAEA, INDC(NDS)-0833, 2021). A site's number counts its element's sites in the structure's order.", "Spin–orbit coupling is left out, which can move the gradients at and beside Sb. In our tests it moved some heavy elements' by next to nothing, and Bi's in Bi₂Se₃ by over half.", "The gradients are those of the magnetic state, whose order, uneven filling of the orbitals or slight distortion can give a site a gradient or an asymmetry that the structure's symmetry forbids. Where it makes a site's atoms differ, the largest is given. An NQR line leaves out the hyperfine field of that order, which would split it.", "The remaining notes are on the crystal's structure and ground state.", "In our tests on oxides, the gap in r²SCAN with a U missed measured ones by 0.5 eV on average, and was about as often too wide as too narrow.", "r²SCAN+U can choose the wrong magnetic order, or give one to a crystal that really has none."], "caution": "Some of these results are doubtful; see the notes after them.", "structure": {"cell": {"a": 4.598, "b": 7.681, "c": 15.139, "alpha": 102.49, "beta": 90.28, "gamma": 89.75}, "sites": [["V", "1a", 0, 0, 0], ["V", "2i", -0.0063, 0.7501, 0.2492], ["V", "2i", 0.0075, 0.1253, 0.371], ["V", "2i", 0.4989, 0.5634, 0.6891], ["V", "2i", 0.4991, 0.6874, 0.0626], ["Sb", "1g", 0, 0.5, 0.5], ["Sb", "2i", -0.0007, 0.3794, 0.1229], ["Sb", "2i", 0.4994, 0.9433, 0.8127], ["Sb", "2i", 0.5017, 0.1863, 0.5666], ["O", "2i", 0.1905, 0.6352, 0.6112], ["O", "2i", 0.2021, 0.7573, 0.987], ["O", "2i", 0.189, 0.5118, 0.234], ["O", "2i", 0.1941, 0.8899, 0.3611], ["O", "2i", 0.1937, 0.017, 0.7394], ["O", "2i", 0.2117, 0.3894, 0.8658], ["O", "2i", 0.192, 0.1398, 0.1103], ["O", "2i", 0.2028, 0.2657, 0.4875], ["O", "2i", 0.3006, 0.822, 0.1695], ["O", "2i", 0.3057, 0.7055, 0.8033], ["O", "2i", 0.3076, 0.3242, 0.675], ["O", "2i", 0.3041, 0.9486, 0.5482], ["O", "2i", 0.3028, 0.5793, 0.4243], ["O", "2i", 0.3056, 0.4525, 0.047], ["O", "2i", 0.3104, 0.0788, 0.9259], ["O", "2i", 0.3084, 0.1982, 0.2959]], "relaxed_in": "r²SCAN+U (U = 1 eV on V)", "starting_structure": "a calculated one from the Alexandria database"}, "values": {"sites": {"V1": {"Vzz_1e21_V_per_m2": -8.1, "asymmetry": 0.24, "isotope": "51V", "quadrupole_coupling_size_MHz": 10.2, "highest_NQR_line_MHz": 2.17}, "V2": {"Vzz_1e21_V_per_m2": -7.74, "asymmetry": 0.09, "isotope": "51V", "quadrupole_coupling_size_MHz": 9.74, "highest_NQR_line_MHz": 2.08}, "V3": {"Vzz_1e21_V_per_m2": -8.81, "asymmetry": 0.12, "isotope": "51V", "quadrupole_coupling_size_MHz": 11.1, "highest_NQR_line_MHz": 2.37}, "V4": {"Vzz_1e21_V_per_m2": -8.4, "asymmetry": 0.39, "isotope": "51V", "quadrupole_coupling_size_MHz": 10.6, "highest_NQR_line_MHz": 2.23}, "V5": {"Vzz_1e21_V_per_m2": 5.81, "asymmetry": 0.12, "isotope": "51V", "quadrupole_coupling_size_MHz": 7.31, "highest_NQR_line_MHz": 1.56}, "Sb1": {"Vzz_1e21_V_per_m2": -7.91, "asymmetry": 0.37, "Vzz_axis": "towards a neighbouring O", "isotope": "121Sb", "quadrupole_coupling_size_MHz": 104, "highest_NQR_line_MHz": 30.4}, "Sb2": {"Vzz_1e21_V_per_m2": 5.91, "asymmetry": 0.91, "Vzz_axis": "at 79° to its shortest bond (to O)", "isotope": "121Sb", "quadrupole_coupling_size_MHz": 77.6, "highest_NQR_line_MHz": 20.8}, "Sb3": {"Vzz_1e21_V_per_m2": 6.13, "asymmetry": 0.58, "Vzz_axis": "at 87° to its shortest bond (to O)", "isotope": "121Sb", "quadrupole_coupling_size_MHz": 80.5, "highest_NQR_line_MHz": 22.8}, "Sb4": {"Vzz_1e21_V_per_m2": 7.41, "asymmetry": 0.43, "Vzz_axis": "at 89° to its shortest bond (to O)", "isotope": "121Sb", "quadrupole_coupling_size_MHz": 97.2, "highest_NQR_line_MHz": 28.2}, "O1": {"Vzz_1e21_V_per_m2": 8.39, "asymmetry": 0.71, "isotope": "17O", "quadrupole_coupling_size_MHz": 5.2, "highest_NQR_line_MHz": 1.44}, "O2": {"Vzz_1e21_V_per_m2": 7.49, "asymmetry": 0.98, "isotope": "17O", "quadrupole_coupling_size_MHz": 4.64, "highest_NQR_line_MHz": 1.23}, "O3": {"Vzz_1e21_V_per_m2": 8.35, "asymmetry": 0.72, "isotope": "17O", "quadrupole_coupling_size_MHz": 5.17, "highest_NQR_line_MHz": 1.43}, "O4": {"Vzz_1e21_V_per_m2": 8.94, "asymmetry": 0.66, "isotope": "17O", "quadrupole_coupling_size_MHz": 5.53, "highest_NQR_line_MHz": 1.55}, "O5": {"Vzz_1e21_V_per_m2": 8.28, "asymmetry": 0.62, "isotope": "17O", "quadrupole_coupling_size_MHz": 5.12, "highest_NQR_line_MHz": 1.44}, "O6": {"Vzz_1e21_V_per_m2": 7.1, "asymmetry": 0.79, "isotope": "17O", "quadrupole_coupling_size_MHz": 4.39, "highest_NQR_line_MHz": 1.2}, "O7": {"Vzz_1e21_V_per_m2": -9.6, "asymmetry": 0.85, "isotope": "17O", "quadrupole_coupling_size_MHz": 5.94, "highest_NQR_line_MHz": 1.61}, "O8": {"Vzz_1e21_V_per_m2": -10.6, "asymmetry": 0.86, "isotope": "17O", "quadrupole_coupling_size_MHz": 6.54, "highest_NQR_line_MHz": 1.77}, "O9": {"Vzz_1e21_V_per_m2": 6.57, "asymmetry": 0.95, "isotope": "17O", "quadrupole_coupling_size_MHz": 4.06, "highest_NQR_line_MHz": 1.08}, "O10": {"Vzz_1e21_V_per_m2": -10.4, "asymmetry": 0.87, "isotope": "17O", "quadrupole_coupling_size_MHz": 6.42, "highest_NQR_line_MHz": 1.74}, "O11": {"Vzz_1e21_V_per_m2": 8.2, "asymmetry": 0.84, "isotope": "17O", "quadrupole_coupling_size_MHz": 5.08, "highest_NQR_line_MHz": 1.38}, "O12": {"Vzz_1e21_V_per_m2": -10.6, "asymmetry": 0.55, "isotope": "17O", "quadrupole_coupling_size_MHz": 6.53, "highest_NQR_line_MHz": 1.86}, "O13": {"Vzz_1e21_V_per_m2": -10.6, "asymmetry": 0.81, "isotope": "17O", "quadrupole_coupling_size_MHz": 6.54, "highest_NQR_line_MHz": 1.78}, "O14": {"Vzz_1e21_V_per_m2": 7.69, "asymmetry": 0.8, "isotope": "17O", "quadrupole_coupling_size_MHz": 4.76, "highest_NQR_line_MHz": 1.3}, "O15": {"Vzz_1e21_V_per_m2": -6.52, "asymmetry": 0.96, "isotope": "17O", "quadrupole_coupling_size_MHz": 4.04, "highest_NQR_line_MHz": 1.07}, "O16": {"Vzz_1e21_V_per_m2": 7.96, "asymmetry": 0.78, "isotope": "17O", "quadrupole_coupling_size_MHz": 4.93, "highest_NQR_line_MHz": 1.35}}}, "ground_state": {"method": "r²SCAN+U", "program": "dft", "energy_above_hull_meV_per_atom": 4, "magnetic_order": "antiferromagnetic"}, "notes_on_the_results": {"notes": ["By Löwdin's projections, Sb1's p orbital along the axis of Vzz holds 0.58 electrons, and the two across it 0.58 each on average; Sb3's p orbital along the axis of Vzz holds 0.57 electrons, and the two across it 0.58 each on average; Sb4's p orbital along the axis of Vzz holds 0.57 electrons, and the two across it 0.58 each on average. These counts move charge from anions to cations, so they compare only between sites with like neighbours, and to about 0.03 electron. In our tests an imbalance of under 0.2 electron followed the gradient poorly.", "Where the asymmetry is near 1, Vzz's sign and axis say little.", "The remaining notes are on the crystal's structure and ground state.", "The electrons with a U may settle in several states, and this is the lowest that a search found in this cell."]}, "run_times": {"this_property": ["r²SCAN+U single point with electric field gradients (96 atoms, 40 k-points, spin-polarised): 14 min on 16 vCPUs (AMD EPYC).", "r²SCAN+U single point (96 atoms, 40 k-points, spin-polarised): 3.4 min on 32 vCPUs (AMD EPYC).", "Together these used 5.7 vCPU-hours."]}}